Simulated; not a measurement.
{"formula": "Sr2ZnHfS5", "space_group": "Cmc2_1", "property": "infrared spectrum", "method": {"name": "r²SCAN, from the harmonic vibrations at Γ and the Born charges", "program": "dft", "known_error": "In our tests of r²SCAN on 200 measured infrared and Raman lines of 41 crystals, half of the frequencies were within 1.6% and nine in ten within 7%, soft ones worst, but no intensity was compared with a measurement."}, "notes": ["By symmetry, the optical modes are 9A2, seen in Raman spectra alone; and 17A1 + 8B1 + 17B2, seen in both Raman and infrared spectra.", "Only a few kinds of bond are examined in naming a mode's motion, so it may also stretch others.", "The lines are at their harmonic, transverse frequencies. Stability away from Γ wasn't calculated. Intensities are areas, averaged over directions and for a mole of the formula as it's written. A relative one has the largest as 100, and is null where symmetry forbids the line. Brackets give the direction of the field that is absorbed. Only the main shares of the kinetic energy are given.", "The values leave out spin–orbit coupling.", "The remaining notes are on the crystal's structure and ground state.", "The gap in r²SCAN is typically 20 to 30% too narrow, by our tests."], "values": {"infrared_active_lines": 42, "strongest_line_cm-1": 146, "its_intensity_km_per_mol": 1037, "total_intensity_km_per_mol": 3899, "highest_polar_longitudinal_frequency_cm-1": 362, "lines": [{"frequency_cm-1": 40, "symmetry": "A2", "relative_intensity": null, "raman_active": true, "kinetic_energy": "Hf 89%"}, {"frequency_cm-1": 47, "symmetry": "A1 (∥ c)", "relative_intensity": 3, "raman_active": true, "kinetic_energy": "Hf 43%, S 25%, Sr 21%"}, {"frequency_cm-1": 53, "symmetry": "B1 (∥ a)", "relative_intensity": 13, "raman_active": true, "kinetic_energy": "Hf 65%, Sr 24%"}, {"frequency_cm-1": 58, "symmetry": "B2 (∥ b)", "relative_intensity": 1, "raman_active": true, "kinetic_energy": "Sr 81%"}, {"frequency_cm-1": 60, "symmetry": "A1 (∥ c)", "relative_intensity": 0, "raman_active": true, "kinetic_energy": "Zn 48%, Sr 30%, Hf 16%"}, {"frequency_cm-1": 64, "symmetry": "A1 (∥ c)", "relative_intensity": 1, "raman_active": true, "kinetic_energy": "Sr 65%, S 15%"}, {"frequency_cm-1": 73, "symmetry": "A2", "relative_intensity": null, "raman_active": true, "kinetic_energy": "Sr 81%, S 16%"}, {"frequency_cm-1": 74, "symmetry": "B2 (∥ b)", "relative_intensity": 0, "raman_active": true, "kinetic_energy": "Hf 51%, Zn 31%"}, {"frequency_cm-1": 80, "symmetry": "A2", "relative_intensity": null, "raman_active": true, "kinetic_energy": "Zn 66%, S 24%"}, {"frequency_cm-1": 82, "symmetry": "B2 (∥ b)", "relative_intensity": 3, "raman_active": true, "kinetic_energy": "Zn 48%, Hf 25%, S 17%"}, {"frequency_cm-1": 84, "symmetry": "B1 (∥ a)", "relative_intensity": 4, "raman_active": true, "kinetic_energy": "Zn 55%, Sr 24%, S 20%"}, {"frequency_cm-1": 87, "symmetry": "A1 (∥ c)", "relative_intensity": 8, "raman_active": true, "kinetic_energy": "Sr 42%, S 28%, Zn 19%"}, {"frequency_cm-1": 96, "symmetry": "A2", "relative_intensity": null, "raman_active": true, "kinetic_energy": "Sr 86%"}, {"frequency_cm-1": 97, "symmetry": "B2 (∥ b)", "relative_intensity": 0, "raman_active": true, "kinetic_energy": "Zn 39%, S 28%, Sr 27%"}, {"frequency_cm-1": 103, "symmetry": "B2 (∥ b)", "relative_intensity": 2, "raman_active": true, "kinetic_energy": "Sr 49%, Hf 23%, S 16%"}, {"frequency_cm-1": 106, "symmetry": "A1 (∥ c)", "relative_intensity": 2, "raman_active": true, "kinetic_energy": "Zn 35%, S 27%, Hf 23%"}, {"frequency_cm-1": 108, "symmetry": "B1 (∥ a)", "relative_intensity": 1, "raman_active": true, "kinetic_energy": "Sr 97%"}, {"frequency_cm-1": 118, "symmetry": "B2 (∥ b)", "relative_intensity": 0, "raman_active": true, "kinetic_energy": "Sr 90%"}, {"frequency_cm-1": 119, "symmetry": "A1 (∥ c)", "relative_intensity": 2, "raman_active": true, "kinetic_energy": "Sr 75%"}, {"frequency_cm-1": 146, "symmetry": "A1 (∥ c)", "relative_intensity": 2, "raman_active": true, "kinetic_energy": "Sr 86%"}, {"frequency_cm-1": 146, "symmetry": "B1 (∥ a)", "relative_intensity": 100, "raman_active": true, "kinetic_energy": "S 85%"}, {"frequency_cm-1": 158, "symmetry": "B2 (∥ b)", "relative_intensity": 0, "raman_active": true, "kinetic_energy": "Sr 76%"}, {"frequency_cm-1": 159, "symmetry": "A2", "relative_intensity": null, "raman_active": true, "kinetic_energy": "S 87%"}, {"frequency_cm-1": 184, "symmetry": "A1 (∥ c)", "relative_intensity": 7, "raman_active": true, "kinetic_energy": "S 88%"}, {"frequency_cm-1": 188, "symmetry": "B2 (∥ b)", "relative_intensity": 1, "raman_active": true, "kinetic_energy": "S 90%"}, {"frequency_cm-1": 194, "symmetry": "B1 (∥ a)", "relative_intensity": 2, "raman_active": true, "kinetic_energy": "S 99%"}, {"frequency_cm-1": 198, "symmetry": "A2", "relative_intensity": null, "raman_active": true, "kinetic_energy": "S 93%"}, {"frequency_cm-1": 199, "symmetry": "B2 (∥ b)", "relative_intensity": 77, "raman_active": true, "kinetic_energy": "S 73%, Hf 20%"}, {"frequency_cm-1": 210, "symmetry": "A1 (∥ c)", "relative_intensity": 16, "raman_active": true, "kinetic_energy": "S 70%, Hf 25%"}, {"frequency_cm-1": 214, "symmetry": "A2", "relative_intensity": null, "raman_active": true, "kinetic_energy": "S 87%"}, {"frequency_cm-1": 216, "symmetry": "B1 (∥ a)", "relative_intensity": 31, "raman_active": true, "kinetic_energy": "S 81%, Sr 18%"}, {"frequency_cm-1": 218, "symmetry": "A1 (∥ c)", "relative_intensity": 4, "raman_active": true, "kinetic_energy": "S 82%"}, {"frequency_cm-1": 225, "symmetry": "B2 (∥ b)", "relative_intensity": 0, "raman_active": true, "kinetic_energy": "S 89%"}, {"frequency_cm-1": 229, "symmetry": "A1 (∥ c)", "relative_intensity": 28, "raman_active": true, "kinetic_energy": "S 73%, Hf 21%"}, {"frequency_cm-1": 231, "symmetry": "A2", "relative_intensity": null, "raman_active": true, "kinetic_energy": "S 96%"}, {"frequency_cm-1": 237, "symmetry": "B1 (∥ a)", "relative_intensity": 3, "raman_active": true, "kinetic_energy": "S 100%"}, {"frequency_cm-1": 244, "symmetry": "B2 (∥ b)", "relative_intensity": 0, "raman_active": true, "kinetic_energy": "S 92%"}, {"frequency_cm-1": 250, "symmetry": "A1 (∥ c)", "relative_intensity": 0, "raman_active": true, "kinetic_energy": "S 93%"}, {"frequency_cm-1": 251, "symmetry": "B2 (∥ b)", "relative_intensity": 27, "raman_active": true, "kinetic_energy": "S 94%"}, {"frequency_cm-1": 270, "symmetry": "A1 (∥ c)", "relative_intensity": 0, "raman_active": true, "kinetic_energy": "S 96%"}, {"frequency_cm-1": 274, "symmetry": "B2 (∥ b)", "relative_intensity": 5, "raman_active": true, "kinetic_energy": "S 94%"}, {"frequency_cm-1": 282, "symmetry": "A1 (∥ c)", "relative_intensity": 7, "raman_active": true, "kinetic_energy": "S 83%"}, {"frequency_cm-1": 290, "symmetry": "B2 (∥ b)", "relative_intensity": 2, "raman_active": true, "kinetic_energy": "S 81%, Hf 15%"}, {"frequency_cm-1": 295, "symmetry": "A1 (∥ c)", "relative_intensity": 0, "raman_active": true, "kinetic_energy": "S 96%"}, {"frequency_cm-1": 303, "symmetry": "B2 (∥ b)", "relative_intensity": 0, "raman_active": true, "kinetic_energy": "S 93%"}, {"frequency_cm-1": 306, "symmetry": "A2", "relative_intensity": null, "raman_active": true, "kinetic_energy": "S 79%, Zn 21%", "motion": "stretches Zn–S"}, {"frequency_cm-1": 306, "symmetry": "B1 (∥ a)", "relative_intensity": 8, "raman_active": true, "kinetic_energy": "S 79%, Zn 21%", "motion": "stretches Zn–S"}, {"frequency_cm-1": 329, "symmetry": "B2 (∥ b)", "relative_intensity": 3, "raman_active": true, "kinetic_energy": "S 98%"}, {"frequency_cm-1": 332, "symmetry": "A1 (∥ c)", "relative_intensity": 1, "raman_active": true, "kinetic_energy": "S 98%"}, {"frequency_cm-1": 341, "symmetry": "A1 (∥ c)", "relative_intensity": 8, "raman_active": true, "kinetic_energy": "S 74%, Zn 26%", "motion": "stretches Zn–S"}, {"frequency_cm-1": 358, "symmetry": "B2 (∥ b)", "relative_intensity": 1, "raman_active": true, "kinetic_energy": "S 69%, Zn 30%", "motion": "stretches Zn–S"}]}, "structure": {"cell": {"a": 3.875, "b": 17.241, "c": 12.283}, "sites": [["Sr", "4a", 0, 0.1078, 0], ["Sr", "4a", 0, 0.1255, 0.3705], ["Zn", "4a", 0, 0.4447, 0.237], ["Hf", "4a", 0, 0.2109, 0.6643], ["S", "4a", 0, 0.0612, 0.6338], ["S", "4a", 0, 0.2845, 0.0247], ["S", "4a", 0, 0.3037, 0.3048], ["S", "4a", 0, 0.3539, 0.6794], ["S", "4a", 0, 0.4999, 0.4023]], "relaxed_in": "r²SCAN", "starting_structure": "a calculated one from the Alexandria database"}, "ground_state": {"method": "r²SCAN", "program": "dft", "energy_above_hull_meV_per_atom": 24, "magnetic_order": "none"}, "notes_on_the_results": {"notes": ["The Born charges, as means over directions and each element's atoms, are 2.63 for Sr, 1.79 for Zn, 4.91 for Hf and −2.39 for S. A line's dipole needn't follow from the mean Born charges, since their principal values run from 1.27 to 2.07 for Zn, from 3.03 to 6.86 for Hf and from −3.92 to −1.39 for S."]}, "run_times": {"this_property": ["r²SCAN DFPT Γ-point phonons, permittivity and Born charges with their ground state (18 atoms, 81 k-points, further k-points of its own for the field's response): 3.5 min on 16 vCPUs (Intel Xeon)."]}}